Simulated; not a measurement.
{"formula": "CsH2I3", "space_group": "P-1", "property": "orbital make-up of the electronic states", "method": {"name": "r²SCAN+rVV10, with Löwdin's projections of the states", "program": "our DFT code", "known_error": "In our tests on 61 crystals, our DFT code and VASP agreed within 0.05 eV on a centre and 1 point on a share nine times in ten, but another choice of orbitals often changes a share by 10 to 60% of itself, and typically moves a centre by 0.1 eV, or by 0.3 for an early metal's d and 0.7 for a metal's p."}, "notes": ["Our DFT code projects the states on free atoms' orbitals, made orthogonal by Löwdin's method, and our own script averages over energy, so counts and shares are approximate.", "A shell's centre is the mean energy of the middle 80% of its filled states, over all its element's atoms, and its marks are the means around their 10% and 90% points. Its count includes its share of the bonds, so a formally empty shell has one too.", "Energies are from the valence-band top, and states are counted down to −12 eV, or −17 for Cs 5p and I 5p. A shell may have gaps between its marks, so its centre is a mean and needn't be a level. Weight in a distant band can pull a mark far out, and the centre too.", "The shares of the highest filled and the lowest empty state are means over any states that are degenerate with them. Those within 0.3 eV can differ, since a flatter band nearby can outweigh that state.", "The rest of the states lies in shells that aren't named, such as most elements' outer s, or in no orbital, as between the atoms. Most metals' empty p shells aren't projected on, so their neighbours' counts and shares take in part of that weight.", "The empty d shell of Cs isn't projected on, so the other atoms' shares take in part of that weight.", "These states are calculated without spin–orbit coupling, which would split Cs 5p and I 5p.", "The remaining notes are on the crystal's structure and ground state.", "The gap of a halide in r²SCAN+rVV10 is typically 25 to 35% too narrow, by our tests.", "With spin–orbit coupling a gap in r²SCAN+rVV10 is usually too narrow, so it needn't be nearer the real one than the gap without."], "caution": "The crystal's structure or ground state is in some doubt; see the notes after the results.", "values": {"filled_shells": {"Cs 5p": {"electrons_per_atom": 6.0, "centre_eV": -7.48, "lower_mark_eV": -7.5, "upper_mark_eV": -7.4}, "H 1s": {"electrons_per_atom": 0.7, "centre_eV": -4.63, "lower_mark_eV": -8.4, "upper_mark_eV": -4.0}, "I 5p": {"electrons_per_atom": 5.3, "centre_eV": -1.25, "lower_mark_eV": -4.1, "upper_mark_eV": -0.4}}, "shares_within_0.3_eV_of_the_valence_band_top_percent": {"I 5p": 99, "the rest": 1}, "shares_within_0.3_eV_of_the_conduction_band_bottom_percent": {"H 1s": 35, "I 5p": 28, "the rest": 36}, "shares_of_the_highest_filled_state_percent": {"I 5p": 99, "the rest": 1}, "shares_of_the_lowest_empty_state_percent": {"H 1s": 36, "I 5p": 25, "the rest": 39}}, "structure": {"cell": {"a": 5.986, "b": 8.527, "c": 9.776, "alpha": 98.35, "beta": 122.16, "gamma": 90.59}, "sites": [["Cs", "2i", 0.0601, 0.1823, 0.3203], ["H", "2i", 0.4257, 0.2793, 0.9937], ["H", "2i", 0.2909, 0.7771, 0.2735], ["I", "2i", 0.186, 0.6742, 0.386], ["I", "2i", 0.376, 0.3957, 0.1236], ["I", "2i", 0.5765, 0.0968, 0.8308]], "relaxed_in": "r²SCAN+rVV10", "starting_structure": "a calculated one from the Alexandria database"}, "ground_state": {"method": "r²SCAN+rVV10", "program": "our DFT code", "energy_above_hull_meV_per_atom": 47, "magnetic_order": "none"}, "notes_on_the_results": {"notes": ["The highest energy at which Cs 5p holds most of the states is −7.41 eV, and the next band begins 2.45 eV above that.", "The remaining notes are on the crystal's structure and ground state.", "The crystal's relaxation moved far from the starting structure.", "The crystal's strongest bonds, judged by their lengths, formed layers before its relaxation, and now form a three-dimensional network."]}, "run_times": {"this_property": ["Our DFT code, r²SCAN+rVV10 single point with density of states (12 atoms, 45 k-points, 490-point k-mesh for the density of states): 54 s on 16 vCPUs (Intel Xeon)."]}}